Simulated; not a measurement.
{"formula": "Zr2Pt2AlSb", "space_group": "I-42d", "property": "lattice thermal conductivity", "of": {"temperature_K": 300}, "method": {"name": "the phonons' Boltzmann equation with three-phonon, four-phonon and isotope scattering, and wave-like tunnelling between branches, on forces from r²SCAN", "program": "The DFT code, phono3py 4.13 and FourPhonon 1.3, with our own scripts for the force constants", "known_error": "In our test of r²SCAN near 300 K on 44 crystals that are bonded in three dimensions, it lay typically 13% above single crystals' measured values and 50% above polycrystals', and one in ten was off by a factor of 2."}, "notes": ["The conductivity is a mean over directions, for the perfect lattice as it is at 0 K, whether or not that survives to this temperature.", "The force constants were fitted to the forces in 118 randomly displaced supercells, with Born charges found by perturbation theory with r²SCAN.", "The strongest bonds set the cubic forces' share, which says little of a loosely held atom.", "The carriers' medians are weighted by the heat that each mode carries, and that of the free path needn't be the product of the other two. These medians follow whichever modes still carry the heat, so more scattering can raise them.", "Branches are counted from the lowest at each wavevector.", "The phonons' mesh has 810 wavevectors, and a listed mode's share of the heat is that of all its equivalent wavevectors together. The modes nearest Γ also stand for the longer waves that the mesh misses, so their shares, and those of the lowest frequencies, depend on the mesh.", "Tunnelling between branches is in the conductivity, and is left out of the shares of the heat and of the medians.", "The crystal is taken as perfectly ordered, and any mixing of its elements on one kind of site, as in a solid solution, would usually lower the conductivity, and greatly if their masses differ widely.", "Wavevectors q are in the reciprocal axes of the conventional cell.", "The values leave out spin–orbit coupling.", "The remaining notes are on the crystal's structure and ground state.", "In an intermetallic compound, boride, carbide or silicide of a transition metal, the gap in r²SCAN can be too wide as well as too narrow.", "With spin–orbit coupling a gap in r²SCAN is usually too narrow, so it needn't be nearer the real one than the gap without."], "structure": {"cell": {"a": 6.3, "c": 12.602}, "sites": [["Zr", "8c", 0, 0, 0.2459], ["Pt", "8d", 0.2382, 0.25, 0.125], ["Al", "4a", 0, 0, 0], ["Sb", "4b", 0, 0, 0.5]], "relaxed_in": "r²SCAN", "starting_structure": "a calculated one from the Open Quantum Materials Database"}, "values": {"conductivity_W_per_m_K": 12, "conductivity_by_axis_W_per_m_K": {"a": 12, "b": 12, "c": 12}, "isotopically_pure_conductivity_W_per_m_K": 12, "conductivity_in_100_nm_grains_W_per_m_K": 6.1, "conductivity_by_axis_within_one_100_nm_grain_W_per_m_K": {"a": 6.2, "b": 6.2, "c": 5.8}, "frequency_below_which_heat_is_carried_in_100_nm_grains_cm-1": {"50%": 70, "90%": 138}, "percent_of_heat_by_the_lowest_three_branches_in_100_nm_grains": 63, "lattice_thermal_diffusivity_mm2_per_s": 6.6, "isochoric_heat_capacity_MJ_per_m3_K": 1.87, "heat_carriers": {"median_free_path_nm": 100, "median_speed_km_per_s": 2.5, "median_lifetime_ps": 35, "percent_of_heat_capacity_that_carries_half_the_heat": 1.1}, "frequency_below_which_heat_is_carried_cm-1": {"50%": 51, "90%": 106}, "percent_of_heat_by_frequency_cm-1": {"0 to 20": 7, "20 to 40": 29, "40 to 60": 22, "60 to 80": 19, "80 to 100": 10, "100 to 120": 6, "120 to 140": 2, "over 140": 5}, "percent_of_heat_by_branch": {"1": 25, "2": 20, "3": 34, "4": 3, "5": 2, "6": 1, "7 to 36": 14}, "modes_that_carry_the_most_heat": [{"branch": 3, "at": "q = (1/9, 0, 0)", "equivalent_wavevectors": 4, "frequency_cm-1": 28, "speed_km_per_s": 4.7, "lifetime_ps": 250, "percent_of_heat": 7.2}, {"branch": 3, "at": "q = (1/9, 0, 1/5)", "equivalent_wavevectors": 8, "frequency_cm-1": 39, "speed_km_per_s": 4.7, "lifetime_ps": 89, "percent_of_heat": 4.2}, {"branch": 3, "at": "q = (0, 0, 1/5)", "equivalent_wavevectors": 2, "frequency_cm-1": 25, "speed_km_per_s": 4.7, "lifetime_ps": 310, "percent_of_heat": 3.8}, {"branch": 3, "at": "q = (1/9, 1/9, 1/5)", "equivalent_wavevectors": 8, "frequency_cm-1": 48, "speed_km_per_s": 4.7, "lifetime_ps": 55, "percent_of_heat": 2.3}, {"branch": 1, "at": "q = (1/9, 0, 1/5)", "equivalent_wavevectors": 8, "frequency_cm-1": 19, "speed_km_per_s": 2.4, "lifetime_ps": 180, "percent_of_heat": 2.2}, {"branch": 3, "at": "q = (1/9, 1/9, 0)", "equivalent_wavevectors": 4, "frequency_cm-1": 41, "speed_km_per_s": 4.7, "lifetime_ps": 72, "percent_of_heat": 1.8}, {"branch": 3, "at": "q = (2/9, 1/9, 1/5)", "equivalent_wavevectors": 16, "frequency_cm-1": 67, "speed_km_per_s": 4.2, "lifetime_ps": 30, "percent_of_heat": 1.7}, {"branch": 2, "at": "q = (1/9, 0, 1/5)", "equivalent_wavevectors": 8, "frequency_cm-1": 22, "speed_km_per_s": 2.7, "lifetime_ps": 96, "percent_of_heat": 1.5}], "heat_capacity_weighted_anharmonic_linewidth_percent_of_frequency": 0.53, "cubic_forces_at_classical_thermal_displacements_percent_of_harmonic": 13, "four_phonon_percent_of_heat_carrying_phonons_scattering": 3, "tunnelling_percent_of_conductivity": 3}, "ground_state": {"method": "r²SCAN", "program": "dft", "energy_above_hull_meV_per_atom": 0, "magnetic_order": "none"}, "notes_on_the_results": {"notes": ["The conductivity would be 3% higher without four-phonon scattering, and unchanged in the relaxation-time approximation.", "Our own correction for the longest sound waves, which phono3py's mesh samples poorly, gives 12% of the conductivity.", "The grains' walls are taken to scatter every phonon. The conductivity in grains includes 0.32 W/(m K) of tunnelling, which was calculated again with the walls' scattering added to the modes' widths. The values by axis within one grain include tunnelling.", "By the fitted force constants, the lowest optical mode at Γ is 97 cm⁻¹, with 79% of its kinetic energy on Pt, 11% on Sb and 10% on Zr; and the lowest mode of the waves that double the cell, at the zone-boundary point q = (0, 0, 1), is 66 cm⁻¹, moving the atoms mostly perpendicular to c, with 62% of its kinetic energy on Pt, 20% on Zr and 15% on Sb. A mode can be low because its atoms are heavy, so these shares needn't show which atom is held most loosely.", "A separate calculation of its harmonic spectrum, by frozen waves, found no imaginary mode at its own wavevectors."]}, "run_times": {"this_property": ["Drawing of randomly displaced supercells: 1 s on 4 vCPUs (Intel Xeon).", "r²SCAN single point, 112 runs: from 9 s (36 atoms, 12 k-points) to 74 s (60 atoms, 16 k-points) on 16 vCPUs (AMD EPYC), summing to 39 min.", "r²SCAN single point, 10 runs (36 atoms, 9 k-points): 22 to 34 s each on 4 vCPUs (AMD EPYC), summing to 4.7 min.", "r²SCAN DFPT permittivity and Born charges with their ground state (12 atoms, 5×5×5 k-mesh, further k-points of its own for the field's response): 23 s on 16 vCPUs (AMD EPYC).", "phono3py and FourPhonon, phonon Boltzmann transport with three-phonon scattering and randomly sampled four-phonon processes, after a fit of force constants to given forces (12 atoms, 810 three-phonon q-points): 3.7 min on 16 vCPUs (AMD EPYC).", "Together these used 12 vCPU-hours."]}}